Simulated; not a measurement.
{"formula": "(C6H18N2)Cl2", "space_group": "P-1", "property": "electric field gradients and quadrupole couplings", "method": {"name": "r²SCAN+rVV10", "program": "dft", "known_error": "In our tests on 74 crystals, 83 quadrupole couplings of various elements lay typically 10% from the measured ones, and within 25% four times in five, though small ones can be far off."}, "notes": ["The gradients are for atoms at rest. Vzz is the tensor's principal value of largest size. A coupling is the size of eQVzz/h, for the isotope's tabulated quadrupole moment Q (Stone, IAEA, INDC(NDS)-0833, 2021). A site's number counts its element's sites in the structure's order.", "Our tests had no ²H, and no ¹⁴N in a molecule. Where water or a CH₃, NH₃ or NH₄ group turns, a measured coupling is an average, and can be far smaller.", "The remaining notes are on the crystal's structure and ground state.", "In a crystal of molecules, the gap in r²SCAN+rVV10 was typically 35 to 45% narrower than by G₀W₀ in our tests."], "caution": "The crystal's structure or ground state is in some doubt; see the notes after the results.", "structure": {"cell": {"a": 5.372, "b": 6.463, "c": 7.212, "alpha": 80.19, "beta": 86.96, "gamma": 73.03}, "sites": [["C", "2i", -0.084, 0.2032, 0.1399], ["C", "2i", 0.02, 0.1134, 0.4811], ["C", "2i", 0.2306, 0.3483, 0.2665], ["H", "2i", 0.1689, 0.9324, 0.8453], ["H", "2i", 0.0103, 0.2215, 0.0033], ["H", "2i", 0.164, 0.1277, 0.5759], ["H", "2i", 0.0733, 0.495, 0.2832], ["H", "2i", 0.2324, 0.6451, 0.8427], ["H", "2i", 0.1619, 0.759, 0.5033], ["H", "2i", 0.2709, 0.021, 0.2612], ["H", "2i", 0.3759, 0.3157, 0.3755], ["H", "2i", 0.3167, 0.3658, 0.1268], ["N", "2i", 0.1185, 0.1604, 0.2859], ["Cl", "2i", 0.4528, 0.2498, 0.774]], "relaxed_in": "r²SCAN+rVV10", "starting_structure": "a measured one from the Crystallography Open Database"}, "values": {"sites": {"C1": {"Vzz_1e21_V_per_m2": 4.06, "asymmetry": 0.05}, "C2": {"Vzz_1e21_V_per_m2": 3.56, "asymmetry": 0.44}, "C3": {"Vzz_1e21_V_per_m2": 4.08, "asymmetry": 0.06}, "H1": {"Vzz_1e21_V_per_m2": 2.68, "asymmetry": 0.07, "isotope": "2H", "quadrupole_coupling_size_MHz": 0.185, "highest_NQR_line_MHz": 0.142}, "H2": {"Vzz_1e21_V_per_m2": 2.7, "asymmetry": 0.07, "isotope": "2H", "quadrupole_coupling_size_MHz": 0.187, "highest_NQR_line_MHz": 0.143}, "H3": {"Vzz_1e21_V_per_m2": 2.47, "asymmetry": 0.09, "isotope": "2H", "quadrupole_coupling_size_MHz": 0.171, "highest_NQR_line_MHz": 0.132}, "H4": {"Vzz_1e21_V_per_m2": 2.68, "asymmetry": 0.07, "isotope": "2H", "quadrupole_coupling_size_MHz": 0.185, "highest_NQR_line_MHz": 0.142}, "H5": {"Vzz_1e21_V_per_m2": 2.61, "asymmetry": 0.08, "isotope": "2H", "quadrupole_coupling_size_MHz": 0.181, "highest_NQR_line_MHz": 0.139}, "H6": {"Vzz_1e21_V_per_m2": 2.57, "asymmetry": 0.06, "isotope": "2H", "quadrupole_coupling_size_MHz": 0.178, "highest_NQR_line_MHz": 0.136}, "H7": {"Vzz_1e21_V_per_m2": 1.97, "asymmetry": 0.01, "isotope": "2H", "quadrupole_coupling_size_MHz": 0.136, "highest_NQR_line_MHz": 0.102}, "H8": {"Vzz_1e21_V_per_m2": 2.71, "asymmetry": 0.08, "isotope": "2H", "quadrupole_coupling_size_MHz": 0.188, "highest_NQR_line_MHz": 0.144}, "H9": {"Vzz_1e21_V_per_m2": 2.68, "asymmetry": 0.07, "isotope": "2H", "quadrupole_coupling_size_MHz": 0.185, "highest_NQR_line_MHz": 0.142}, "N": {"Vzz_1e21_V_per_m2": -3.17, "asymmetry": 0.27, "isotope": "14N", "quadrupole_coupling_size_MHz": 1.57, "highest_NQR_line_MHz": 1.28}, "Cl": {"Vzz_1e21_V_per_m2": 3.26, "asymmetry": 0.32, "Vzz_axis": "towards a neighbouring H", "isotope": "35Cl", "quadrupole_coupling_size_MHz": 6.44, "highest_NQR_line_MHz": 3.27}}}, "ground_state": {"method": "r²SCAN+rVV10", "program": "dft", "energy_above_hull_meV_per_atom": 118, "magnetic_order": "none"}, "notes_on_the_results": {"notes": ["By Löwdin's projections, Cl's p orbital along the axis of Vzz holds 1.84 electrons, and the two across it 1.93 each on average. These counts move charge from anions to cations, so they compare only between sites with like neighbours, and to about 0.03 electron. In our tests an imbalance of under 0.2 electron followed the gradient poorly.", "The remaining notes are on the crystal's structure and ground state.", "The crystal's relaxation moved far from the starting structure.", "Its volume ends 10% smaller and its cell's c ends 11% shorter than in the measured structure from which it began. The calculation leaves out thermal and zero-point expansion.", "Another structure of this formula, in space group P2_1/c, made of separate Cl and C₆H₁₈N₂ groups whose atoms are bonded differently, lies 58 meV per atom below the crystal."]}, "run_times": {"this_property": ["r²SCAN+rVV10 single point with electric field gradients (28 atoms, 168 k-points): 7 s on 16 vCPUs (AMD EPYC).", "r²SCAN+rVV10 single point (28 atoms, 168 k-points): 8 s on 16 vCPUs (AMD EPYC).", "Together these used 4.0 vCPU-minutes."]}}